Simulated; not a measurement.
{"series": "Reduction of Mo(V) with 2 × chloride, at a net charge of q, to Mo(IV), with a proton for each electron", "what_changes": "the net charge q, by protons", "about": "These values are gathered from the members' own records, and the series may have further members that aren't given here. A pair of members is compared in the methods that have both. The methods disagree on it if two put it in opposite orders, each by more than any stated margin, and it's otherwise too close to tell if one is within that margin. Signs are counted likewise. A percentage is null where the mean size is within the margin. Agreement between methods doesn't show that they're right.", "quantities": [{"quantity": "standard potential against the hydrogen electrode, in V, with 12 outer waters", "methods_and_checks": ["Single points in def2-TZVPD and SMD water, with any CCSD(T) in a local approximation (DLPNO) and near its basis limit, on B3LYP-D4's structures and vibrations of the lowest forms that a learned potential proposed, at 25 °C. Any CCSD(T) has ωB97M-V's outer waters. All methods share their arrangements, which scatter by about 6 kJ/mol a solute, so small differences between members may be chance. Against 76 potentials that were measured, or follow from measured constants, ωB97M-V's values with 12 outer waters were 0.20 V off on average (34% of their mean size), with a mean error of +0.12. The other methods' average misses were: PBE0-D3(BJ) 0.19, r²SCAN-D4 0.31, CCSD(T) 0.08 (on 12). Between like-charged cases that differ only in the ion or the ligand, the 104 changes were off by 35% of their measured mean size, and 96% of the 83 of 0.2 V or more had the right sign. Within one oxidation state, the 46 changes were off by 14% of their measured mean size, and 100% of the 35 of 0.2 V or more had the right sign. The check of ωB97M-V, whose marks were 0.3 V, 50% and 85%, was passed."], "members": [{"member": "q = 0", "note": "[MoOCl₂(OH)(H₂O)₂] + H⁺ + e⁻ ⇌ [MoOCl₂(H₂O)₃].", "ωB97M-V": 0.23, "PBE0-D3(BJ)": -0.07, "r²SCAN-D4": -0.47}, {"member": "q = −1", "note": "[MoOCl₂(OH)₂(H₂O)]⁻ + H⁺ + e⁻ ⇌ [MoCl₂(OH)₃(H₂O)]⁻.", "ωB97M-V": 0.08, "PBE0-D3(BJ)": 0.02, "r²SCAN-D4": -0.22}, {"member": "q = −2", "note": "[MoOCl₂(OH)₃]²⁻ + H⁺ + e⁻ ⇌ [MoCl₂(OH)₄]²⁻.", "ωB97M-V": 0.02, "PBE0-D3(BJ)": -0.09, "r²SCAN-D4": -0.35}], "agreement": {"margin": 0.05, "all methods": {"on_each_member's_sign": {"agree": 0, "disagree": 2, "too_close_to_tell": 1}, "on_each_pair's_order": {"agree": 1, "disagree": 2}}, "PBE0-D3(BJ) against ωB97M-V": {"on_each_member's_sign": {"agree": 0, "disagree": 1, "too_close_to_tell": 2}, "on_each_pair's_order": {"agree": 1, "disagree": 1, "too_close_to_tell": 1}, "mean_difference": -0.157, "mean_absolute_difference_as_percent_of_the_mean_size": 142.4, "mean_absolute_difference_in_changes_between_members_as_percent_of_their_mean_size": 114.3}, "r²SCAN-D4 against ωB97M-V": {"on_each_member's_sign": {"agree": 0, "disagree": 2, "too_close_to_tell": 1}, "on_each_pair's_order": {"agree": 1, "disagree": 2}, "mean_difference": -0.457, "mean_absolute_difference_as_percent_of_the_mean_size": 415.2, "mean_absolute_difference_in_changes_between_members_as_percent_of_their_mean_size": 190.5}}}, {"quantity": "standard potential against the hydrogen electrode, in V, with no outer waters", "methods_and_checks": ["Single points in def2-TZVPD and SMD water, with any CCSD(T) in a local approximation (DLPNO) and near its basis limit, on B3LYP-D4's structures and vibrations of the lowest forms that a learned potential proposed, at 25 °C. Each species' form was chosen by ωB97M-V, allowing for outer waters, and so needn't be its lowest without them, or in another method. Against 76 potentials that were measured, or follow from measured constants, ωB97M-V's values with no outer waters were 0.47 V off on average (83% of their mean size), with a mean error of +0.43. The other methods' average misses were: PBE0-D3(BJ) 0.36, r²SCAN-D4 0.27, LC-ωPBE-D3(BJ) 0.44, CCSD(T) 0.29 (on 12). Between like-charged cases that differ only in the ion or the ligand, the 104 changes were off by 29% of their measured mean size, and 99% of the 83 of 0.2 V or more had the right sign. Within one oxidation state, the 46 changes were off by 18% of their measured mean size, and 100% of the 35 of 0.2 V or more had the right sign. The check of ωB97M-V, whose marks were 0.3 V, 50% and 85%, was missed."], "members": [{"member": "q = 0", "note": "[MoOCl₂(OH)(H₂O)₂] + H⁺ + e⁻ ⇌ [MoOCl₂(H₂O)₃].", "ωB97M-V": 0.09, "PBE0-D3(BJ)": -0.22, "r²SCAN-D4": -0.63, "LC-ωPBE-D3(BJ)": -0.05}, {"member": "q = −1", "note": "[MoOCl₂(OH)₂(H₂O)]⁻ + H⁺ + e⁻ ⇌ [MoCl₂(OH)₃(H₂O)]⁻.", "ωB97M-V": -0.04, "PBE0-D3(BJ)": -0.14, "r²SCAN-D4": -0.39, "LC-ωPBE-D3(BJ)": 0.01}, {"member": "q = −2", "note": "[MoOCl₂(OH)₃]²⁻ + H⁺ + e⁻ ⇌ [MoCl₂(OH)₄]²⁻.", "ωB97M-V": 0.01, "PBE0-D3(BJ)": -0.1, "r²SCAN-D4": -0.39, "LC-ωPBE-D3(BJ)": 0.08}], "agreement": {"margin": 0.05, "all methods": {"on_each_member's_sign": {"agree": 0, "disagree": 2, "too_close_to_tell": 1}, "on_each_pair's_order": {"agree": 0, "disagree": 2, "too_close_to_tell": 1}}, "PBE0-D3(BJ) against ωB97M-V": {"on_each_member's_sign": {"agree": 0, "disagree": 1, "too_close_to_tell": 2}, "on_each_pair's_order": {"agree": 0, "disagree": 2, "too_close_to_tell": 1}, "mean_difference": -0.173, "mean_absolute_difference_as_percent_of_the_mean_size": null, "mean_absolute_difference_in_changes_between_members_as_percent_of_their_mean_size": 161.5}, "r²SCAN-D4 against ωB97M-V": {"on_each_member's_sign": {"agree": 0, "disagree": 1, "too_close_to_tell": 2}, "on_each_pair's_order": {"agree": 0, "disagree": 2, "too_close_to_tell": 1}, "mean_difference": -0.49, "mean_absolute_difference_as_percent_of_the_mean_size": null, "mean_absolute_difference_in_changes_between_members_as_percent_of_their_mean_size": 284.6}, "LC-ωPBE-D3(BJ) against ωB97M-V": {"on_each_member's_sign": {"agree": 0, "disagree": 0, "too_close_to_tell": 3}, "on_each_pair's_order": {"agree": 0, "disagree": 2, "too_close_to_tell": 1}, "mean_difference": -0.00667, "mean_absolute_difference_as_percent_of_the_mean_size": null, "mean_absolute_difference_in_changes_between_members_as_percent_of_their_mean_size": 161.5}}}]}